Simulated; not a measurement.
{"film": "amorphous Ga₂O₃", "defect": "none", "method": "Plane-wave PAW DFT in VASP 6.6.1, with the potentials In_d, Ga_d_GW, Zn, O and H, at 450 eV, in a periodic amorphous cell of about 72 metal atoms, made self-consistent at the one k-point (¼, ¼, ¼). Each run begins with a rough one in PBEsol, which in a charged cell gives a BRMIX warning, as it starts from neutral atoms. Every run is a single point at a structure that r²SCAN relaxed in our DFT code, in a cell that a learned potential had quenched. r²SCAN and LAK are meta-GGAs, and HSE06 is a screened hybrid. A quadrupole coupling, as NMR sees it, is C_Q = eQV_zz/h, where V_zz is the largest principal value in size of the electric field gradient at the nucleus, with the atoms at rest and no spin. η is that tensor's asymmetry, from 0 to 1, and near 1 the sign of C_Q means little. Q is 2.85783 for ²H, −25.58 for ¹⁷O, 772 for ¹¹⁵In, 107 for ⁷¹Ga and 122 for ⁶⁷Zn, in mb (Pyykkö, Mol. Phys. 116, 1328, 2018), the last good to 8%. The cores are frozen, so their polarisation is left out. Semicore r²SCAN frees the s and p shells under the metals' d shells, with their _sv_GW potentials at 520 eV. In, Ga and Zn count as bonded to O within 2.65, 2.35 and 2.5 Å, and to H within 2.45, 2.2 and 2.25, and H to O within 1.3.", "film's_making": "The film is modelled by 8 cubic, periodic and stoichiometric cells of 180 atoms, with no surface and no hydrogen of their own. A learned potential cooled each from a melt, at 10 K/ps from 1,900 to 700 K, at no pressure. r²SCAN relaxed the cells to zero pressure, though a cube keeps a shear stress of about 1 GPa, and aged them: it put a vacancy (neutral, and +2) or a proton at each O, or a hydride beside each metal atom, relaxed, undid that and relaxed again, and kept any form that was over 0.04 eV lower with no O–O or metal–metal bond. A wider search can still find lower ones. A sputtered or ALD film isn't made so, and its structure may differ.", "known_errors": "Against PySCF's r²SCAN with all electrons in 11 small molecules, the gradients at In, Ga and Zn were on average 10 to 12% too small with the usual potentials, and 2 to 4% with semicore ones, which free the next s and p shells. With either they were about 4% too small at O, and 3% too large at H. In four cells of amorphous InGaZnO₄, semicore potentials raised In's by 10%, Ga's by 9% and Zn's by 4%. No value here is corrected for that. In five defects' cells with the usual potentials, a cutoff of 600 eV or four k-points moved an element's in r²SCAN by under 1% on average. No larger cell was tried, and no second code has repeated a film.", "lab_check": "Against seven measured couplings of Zn, Ga and O in crystalline oxides and hydroxides, r²SCAN's median miss was 20%, which misses our bar of 15%, LAK's 20% and HSE06's 18%. r²SCAN's were 20 to 26% too small at three Ga, 43% at the one Zn, and up to 17% too large at three O. With semicore potentials, which we tried afterwards, its median miss was 18%. We found none at In or H, or in a film.", "series": "Quadrupole couplings: perfect cells of amorphous Ga₂O₃", "cell": {"name": "cell 4", "atoms": "Ga72 O108", "side_Å": 12.82, "film's_density_g/cm³": 5.26}, "⁷¹Ga": {"columns": "the atom (and its neighbours), its shortest and longest bonds in Å, C_Q in MHz in r²SCAN, LAK, HSE06 and semicore r²SCAN, and η in r²SCAN", "rows": ["0 (6 O) 1.87 2.13 -12.7 -12.9 -13.0 -13.0 0.81", "1 (6 O) 1.90 2.14 -15.2 -15.4 -15.6 -16.4 0.74", "2 (4 O) 1.78 1.87 -19.1 -19.0 -20.1 -20.8 0.37", "3 (4 O) 1.83 1.90 13.4 13.6 14.0 15.0 0.59", "4 (5 O) 1.85 2.25 -17.9 -18.1 -18.4 -18.9 0.27", "5 (5 O) 1.87 2.13 -26.2 -26.4 -27.1 -27.5 0.40", "6 (5 O) 1.88 2.02 -11.1 -11.2 -11.5 -11.6 0.41", "7 (4 O) 1.85 1.87 -18.8 -18.9 -19.5 -20.9 0.17", "8 (5 O) 1.87 2.17 -19.6 -20.0 -20.3 -21.6 0.61", "9 (5 O) 1.87 1.98 15.3 15.2 15.8 17.0 0.96", "10 (4 O) 1.85 1.88 20.4 20.3 21.1 22.2 0.81", "11 (4 O) 1.83 1.87 13.4 13.4 13.8 15.1 0.88", "12 (4 O) 1.80 1.85 -6.7 -6.7 -6.8 -7.5 0.56", "13 (5 O) 1.92 2.05 -19.4 -19.5 -20.1 -20.6 0.95", "14 (4 O) 1.83 1.87 12.3 12.2 12.5 13.5 0.17", "15 (4 O) 1.81 1.86 7.5 7.5 8.0 8.1 0.84", "16 (4 O) 1.80 1.84 13.9 13.8 14.2 14.9 0.08", "17 (5 O) 1.88 1.99 14.8 14.8 15.3 15.7 0.20", "18 (5 O) 1.90 2.01 10.8 10.8 10.9 11.7 0.34", "19 (5 O) 1.86 2.03 11.5 11.5 11.9 12.4 0.87", "20 (4 O) 1.82 1.86 -6.5 -6.5 -6.9 -7.0 0.30", "21 (5 O) 1.80 2.22 -29.3 -29.5 -30.4 -31.7 0.59", "22 (4 O) 1.77 2.00 -32.9 -33.1 -34.2 -36.0 0.67", "23 (5 O) 1.87 2.04 8.2 8.3 8.6 9.0 0.83", "24 (4 O) 1.86 1.91 18.5 18.4 19.1 20.4 0.90", "25 (4 O) 1.84 1.93 -17.9 -18.0 -18.4 -20.0 0.83", "26 (4 O) 1.82 1.88 14.0 14.2 14.6 15.0 0.49", "27 (5 O) 1.86 2.10 -20.8 -20.9 -21.5 -22.5 0.27", "28 (4 O) 1.81 1.86 9.7 9.7 9.9 10.8 0.70", "29 (4 O) 1.80 1.89 -11.2 -11.2 -11.8 -12.2 0.07", "30 (5 O) 1.87 1.98 -9.7 -9.7 -10.2 -11.2 0.94", "31 (5 O) 1.86 2.08 7.0 7.1 7.1 7.5 0.86", "32 (5 O) 1.88 2.00 17.1 17.2 17.6 18.8 0.44", "33 (4 O) 1.82 2.00 25.8 26.1 26.8 27.7 0.50", "34 (4 O) 1.86 1.88 -19.6 -19.5 -20.4 -21.3 0.58", "35 (4 O) 1.84 1.90 15.1 15.2 15.6 16.2 0.96", "36 (5 O) 1.85 2.24 14.5 14.4 14.7 15.6 0.51", "37 (5 O) 1.92 1.97 16.3 16.3 16.7 18.1 0.37", "38 (6 O) 1.89 2.14 -17.0 -17.3 -17.6 -18.4 0.81", "39 (6 O) 1.90 2.20 -18.4 -18.6 -18.9 -19.1 0.59", "40 (4 O) 1.85 1.91 -9.3 -9.5 -9.7 -10.3 0.77", "41 (4 O) 1.77 1.87 -25.5 -25.4 -26.7 -28.2 0.49", "42 (4 O) 1.82 1.92 -20.0 -20.0 -20.9 -21.4 0.97", "43 (4 O) 1.82 1.88 -12.4 -12.6 -12.9 -13.4 0.48", "44 (5 O) 1.90 1.98 31.0 31.1 31.8 33.8 0.40", "45 (5 O) 1.83 2.05 9.7 9.7 9.9 10.8 0.52", "46 (5 O) 1.85 2.09 -9.1 -9.1 9.3 -9.7 0.96", "47 (4 O) 1.87 1.91 -17.7 -17.9 -18.3 -19.9 0.52", "48 (6 O) 1.88 2.04 -13.0 -13.2 -13.6 -14.1 0.05", "49 (4 O) 1.81 1.88 -20.0 -20.0 -20.7 -21.9 0.39", "50 (5 O) 1.84 2.01 -10.5 -10.8 -11.0 -11.3 0.62", "51 (5 O) 1.83 2.16 -20.7 -20.8 -21.4 -21.9 0.83", "52 (4 O) 1.84 1.89 -8.6 -8.8 -9.1 -9.2 0.26", "53 (5 O) 1.87 2.07 -15.6 -15.7 -16.1 -16.6 0.56", "54 (5 O) 1.86 2.01 -3.3 3.4 3.6 -3.8 0.99", "55 (5 O) 1.90 1.97 -14.6 -14.8 -15.2 -16.1 0.89", "56 (5 O) 1.88 2.06 17.1 17.2 17.5 18.9 0.79", "57 (4 O) 1.85 1.88 35.1 35.2 36.0 38.7 0.19", "58 (5 O) 1.90 2.01 24.5 24.5 25.0 26.8 0.59", "59 (5 O) 1.86 2.15 -11.7 -11.9 -12.2 -12.8 0.75", "60 (5 O) 1.86 2.24 -17.6 -17.6 -18.1 -19.4 0.77", "61 (4 O) 1.82 1.88 -14.7 -14.9 -15.2 -16.8 0.22", "62 (4 O) 1.83 1.87 31.2 31.0 31.9 34.0 0.33", "63 (4 O) 1.80 1.85 9.8 9.8 10.3 10.4 0.57", "64 (5 O) 1.86 2.04 -16.9 -17.0 -17.5 -18.8 0.63", "65 (5 O) 1.83 2.26 -17.6 -17.7 -18.2 -18.5 0.83", "66 (4 O) 1.84 1.90 12.4 12.6 12.8 13.3 0.51", "67 (4 O) 1.83 1.85 8.7 8.7 9.0 9.3 0.89", "68 (5 O) 1.90 2.11 -19.3 -19.5 -20.0 20.9 1.00", "69 (5 O) 1.82 2.32 -24.3 -24.5 -25.3 -26.8 0.54", "70 (4 O) 1.84 1.86 13.2 13.2 13.6 14.3 0.62", "71 (4 O) 1.83 1.89 10.4 10.5 10.6 11.1 0.90"], "mean_size_of_C_Q_MHz": {"all": {"r²SCAN": 16.0, "LAK": 16.1, "HSE06": 16.6, "semicore r²SCAN": 17.4}, "the 34 with 4 O": {"r²SCAN": 16.1, "LAK": 16.1, "HSE06": 16.6, "semicore r²SCAN": 17.6}, "the 33 with 5 O": {"r²SCAN": 16.2, "LAK": 16.3, "HSE06": 16.7, "semicore r²SCAN": 17.5}, "the 5 with 6 O": {"r²SCAN": 15.3, "LAK": 15.5, "HSE06": 15.7, "semicore r²SCAN": 16.2}}}, "¹⁷O": {"columns": "the atom (and its neighbours), its shortest and longest bonds in Å, C_Q in MHz in r²SCAN, LAK, HSE06 and semicore r²SCAN, and η in r²SCAN", "rows": ["72 (Ga3) 1.87 1.93 3.87 3.73 3.92 3.89 0.76", "73 (Ga3) 1.85 1.87 6.16 5.75 6.36 6.18 0.25", "74 (Ga3) 1.83 2.00 6.13 5.84 6.28 6.16 0.45", "75 (Ga4) 1.87 2.32 3.70 3.54 3.81 3.71 0.89", "76 (Ga3) 1.83 1.88 6.26 5.88 6.46 6.28 0.31", "77 (Ga3) 1.85 1.93 4.40 4.08 4.62 4.42 0.14", "78 (Ga3) 1.84 1.96 5.76 5.43 5.90 5.78 0.46", "79 (Ga2) 1.77 1.78 -5.44 -5.10 -5.64 -5.45 0.83", "80 (Ga3) 1.86 2.16 3.39 3.21 3.54 3.41 0.30", "81 (Ga3) 1.81 1.93 6.31 5.96 6.48 6.33 0.26", "82 (Ga3) 1.83 1.90 5.25 4.94 5.43 5.27 0.26", "83 (Ga3) 1.86 1.89 5.71 5.37 5.87 5.73 0.31", "84 (Ga4) 1.94 2.13 -3.07 -2.98 -3.13 -3.08 0.27", "85 (Ga3) 1.82 2.05 6.36 6.07 6.47 6.38 0.41", "86 (Ga3) 1.83 1.93 4.85 4.52 5.03 4.87 0.31", "87 (Ga4) 1.91 2.24 1.14 1.13 1.12 1.15 0.86", "88 (Ga3) 1.87 2.08 -4.39 -4.22 -4.46 -4.40 0.90", "89 (Ga3) 1.84 1.92 3.76 3.51 3.89 3.78 0.18", "90 (Ga3) 1.83 2.01 6.21 5.83 6.39 6.23 0.21", "91 (Ga3) 1.86 1.99 5.44 5.13 5.61 5.46 0.67", "92 (Ga3) 1.86 2.02 5.86 5.52 6.03 5.87 0.37", "93 (Ga4) 1.86 2.08 4.37 4.21 4.44 4.39 0.12", "94 (Ga3) 1.85 1.89 5.48 5.22 5.64 5.52 0.32", "95 (Ga3) 1.84 1.97 4.65 4.29 4.89 4.67 0.66", "96 (Ga3) 1.84 1.92 4.04 3.82 4.17 4.06 0.44", "97 (Ga3) 1.83 1.99 4.88 4.50 5.16 4.91 0.38", "98 (Ga3) 1.85 1.96 5.89 5.63 6.05 5.91 0.17", "99 (Ga4) 1.93 2.06 -1.84 -1.81 -1.88 -1.85 0.98", "100 (Ga3) 1.80 2.14 4.98 4.66 5.15 5.00 0.62", "101 (Ga3) 1.85 1.90 6.04 5.73 6.17 6.07 0.23", "102 (Ga3) 1.86 2.00 5.18 4.86 5.39 5.20 0.59", "103 (Ga3) 1.87 2.07 5.84 5.61 5.97 5.86 0.72", "104 (Ga3) 1.84 1.91 7.18 6.85 7.33 7.21 0.08", "105 (Ga3) 1.84 1.94 5.70 5.34 5.90 5.72 0.24", "106 (Ga3) 1.80 1.90 4.87 4.45 5.11 4.89 0.28", "107 (Ga3) 1.88 1.90 5.82 5.45 6.00 5.85 0.15", "108 (Ga3) 1.82 2.07 4.80 4.43 5.02 4.81 0.45", "109 (Ga3) 1.83 1.91 5.24 4.93 5.39 5.26 0.46", "110 (Ga4) 1.94 2.04 2.41 2.28 2.45 2.43 0.80", "111 (Ga3) 1.85 1.86 5.86 5.41 6.09 5.88 0.43", "112 (Ga3) 1.90 2.13 5.23 4.95 5.37 5.25 0.20", "113 (Ga3) 1.88 1.99 -5.31 -5.10 -5.43 -5.33 0.63", "114 (Ga3) 1.91 1.93 3.61 3.41 3.75 3.63 0.89", "115 (Ga3) 1.82 2.20 5.65 5.35 5.81 5.67 0.54", "116 (Ga3) 1.85 1.92 5.72 5.42 5.85 5.74 0.27", "117 (Ga4) 1.89 2.24 2.67 2.55 2.80 2.68 0.40", "118 (Ga3) 1.82 2.01 5.68 5.36 5.86 5.69 0.52", "119 (Ga2) 1.77 1.80 -4.34 -4.07 -4.52 -4.37 0.86", "120 (Ga3) 1.84 1.98 6.59 6.25 6.74 6.61 0.11", "121 (Ga3) 1.87 1.88 6.22 5.83 6.42 6.24 0.42", "122 (Ga3) 1.84 1.99 5.25 4.94 5.43 5.27 0.46", "123 (Ga3) 1.82 2.00 3.87 3.69 3.92 3.88 0.85", "124 (Ga3) 1.84 1.87 5.83 5.41 6.01 5.85 0.13", "125 (Ga3) 1.86 1.90 6.10 5.74 6.30 6.12 0.34", "126 (Ga3) 1.84 1.94 5.68 5.34 5.86 5.70 0.60", "127 (Ga3) 1.82 1.91 6.71 6.35 6.85 6.74 0.11", "128 (Ga3) 1.86 1.96 5.70 5.44 5.84 5.71 0.40", "129 (Ga3) 1.87 1.93 4.67 4.37 4.79 4.68 0.55", "130 (Ga3) 1.84 2.01 5.79 5.49 5.93 5.81 0.59", "131 (Ga3) 1.91 2.04 4.39 4.16 4.52 4.40 0.41", "132 (Ga3) 1.84 1.90 6.15 5.84 6.31 6.18 0.18", "133 (Ga3) 1.82 1.89 5.05 4.65 5.24 5.08 0.33", "134 (Ga3) 1.88 1.96 5.78 5.49 5.92 5.79 0.88", "135 (Ga3) 1.80 2.14 5.41 4.98 5.60 5.43 0.48", "136 (Ga3) 1.82 1.93 3.89 3.52 4.10 3.91 0.48", "137 (Ga4) 2.00 2.05 -1.13 -1.12 -1.18 -1.13 0.68", "138 (Ga3) 1.85 1.95 4.72 4.42 4.88 4.74 0.60", "139 (Ga3) 1.87 1.98 4.93 4.67 5.10 4.95 0.42", "140 (Ga3) 1.83 2.11 5.18 4.80 5.41 5.20 0.11", "141 (Ga3) 1.84 2.00 5.44 5.04 5.65 5.46 0.64", "142 (Ga3) 1.81 1.90 5.19 4.85 5.37 5.22 0.27", "143 (Ga3) 1.85 1.99 5.51 5.18 5.67 5.54 0.20", "144 (Ga3) 1.84 2.25 6.05 5.75 6.19 6.07 0.47", "145 (Ga3) 1.85 2.01 -2.99 -2.93 -3.03 -3.00 0.83", "146 (Ga3) 1.86 1.92 6.26 5.93 6.40 6.29 0.32", "147 (Ga3) 1.87 1.91 5.08 4.76 5.25 5.09 0.22", "148 (Ga3) 1.91 1.96 4.90 4.64 5.02 4.92 0.42", "149 (Ga3) 1.85 1.98 5.29 4.88 5.51 5.31 0.10", "150 (Ga3) 1.86 1.98 3.94 3.78 4.04 3.96 0.80", "151 (Ga3) 1.87 1.95 5.91 5.51 6.12 5.92 0.65", "152 (Ga3) 1.84 2.15 4.22 3.96 4.31 4.23 0.73", "153 (Ga3) 1.83 1.90 4.95 4.60 5.12 4.98 0.32", "154 (Ga3) 1.88 1.91 6.02 5.66 6.23 6.05 0.38", "155 (Ga3) 1.84 2.26 -4.57 -4.31 -4.76 -4.60 0.96", "156 (Ga3) 1.87 1.91 5.91 5.59 6.07 5.94 0.28", "157 (Ga3) 1.81 1.92 6.00 5.59 6.20 6.02 0.41", "158 (Ga3) 1.85 1.92 6.39 6.07 6.54 6.41 0.47", "159 (Ga3) 1.88 1.98 6.71 6.37 6.90 6.73 0.23", "160 (Ga3) 1.80 1.91 5.13 4.74 5.35 5.15 0.43", "161 (Ga3) 1.81 1.97 5.55 5.18 5.73 5.57 0.61", "162 (Ga3) 1.86 1.93 5.79 5.49 5.94 5.81 0.55", "163 (Ga3) 1.87 1.92 5.18 4.78 5.41 5.19 0.33", "164 (Ga3) 1.85 2.17 5.67 5.40 5.79 5.68 0.67", "165 (Ga3) 1.83 1.89 6.57 6.19 6.74 6.59 0.14", "166 (Ga3) 1.82 1.98 -5.81 -5.46 -5.97 -5.84 0.57", "167 (Ga3) 1.82 1.98 5.46 5.07 5.69 5.48 0.79", "168 (Ga3) 1.82 2.01 6.29 5.91 6.47 6.31 0.44", "169 (Ga3) 1.86 1.94 5.86 5.49 6.03 5.88 0.25", "170 (Ga3) 1.90 2.09 4.82 4.62 4.95 4.84 0.31", "171 (Ga3) 1.86 1.94 6.52 6.08 6.76 6.55 0.12", "172 (Ga3) 1.85 1.98 6.68 6.41 6.78 6.71 0.17", "173 (Ga4) 1.85 2.10 2.83 2.74 2.87 2.84 0.66", "174 (Ga3) 1.83 2.22 5.55 5.32 5.67 5.58 0.41", "175 (Ga3) 1.83 1.95 6.87 6.55 7.01 6.90 0.31", "176 (Ga3) 1.85 1.97 4.31 4.05 4.47 4.33 0.15", "177 (Ga3) 1.85 2.01 4.38 4.17 4.48 4.39 0.80", "178 (Ga3) 1.83 1.99 6.62 6.30 6.74 6.64 0.29", "179 (Ga3) 1.84 1.92 6.15 5.77 6.34 6.17 0.36"], "mean_size_of_C_Q_MHz": {"all": {"r²SCAN": 5.18, "LAK": 4.88, "HSE06": 5.33, "semicore r²SCAN": 5.2}, "the 97 with 3 metals": {"r²SCAN": 5.42, "LAK": 5.11, "HSE06": 5.59, "semicore r²SCAN": 5.45}, "the 9 with 4 metals": {"r²SCAN": 2.57, "LAK": 2.48, "HSE06": 2.63, "semicore r²SCAN": 2.59}}}, "run_times": ["r²SCAN ground state, with core levels and field gradients, in VASP (180 atoms): 483 s on 16 vCPUs (Intel Xeon).", "LAK ground state, with core levels and field gradients, in VASP (180 atoms): 801 s on 16 vCPUs (AMD EPYC).", "HSE06 ground state, with core levels and field gradients, in VASP (180 atoms): 4,097 s on 16 vCPUs (AMD EPYC).", "semicore r²SCAN ground state, with core levels and field gradients, in VASP (180 atoms): 2,001 s on 16 vCPUs (Intel Xeon)."]}